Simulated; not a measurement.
{"formula": "Y3Os2O10", "space_group": "P-1", "property": "band gap", "method": {"name": "HSE06, without phonons or spin–orbit coupling", "program": "dft", "known_error": "We have no test on such magnets, and in our tests on 44 magnetic insulators of 3d metals HSE06 missed the measured gap by 0.7 eV on average."}, "notes": ["The least direct gap is taken within one spin.", "In our tests on eight semiconductors of Ru or Ir, HSE06's gaps were 0.3 eV wider than measured on average, and r²SCAN's were the nearer in six.", "HSE06 with spin–orbit coupling isn't set up here for magnets.", "Spin–orbit coupling, which is left out, may change this gap.", "An atomic sphere holds only a third to three quarters of a 4d or 5d ion's spin.", "Coordinates of k are in the reciprocal axes of the conventional cell.", "The remaining notes are on the crystal's structure and ground state.", "Without a U, r²SCAN can turn an insulating oxide or halide with moments into a metal.", "r²SCAN can give a metal moments that are too large, or that the real one lacks, and can choose the wrong order."], "caution": "Some of these results are doubtful; see the notes after them.", "structure": {"cell": {"a": 5.268, "b": 5.309, "c": 7.077, "alpha": 71.44, "beta": 72.08, "gamma": 88.68}, "sites": [["Y", "1a", 0, 0, 0], ["Y", "2i", 0.249, 0.7454, 0.4764], ["Os", "2i", 0.3701, 0.3656, 0.1715], ["O", "2i", 0.0554, 0.1114, 0.2855], ["O", "2i", 0.1303, 0.6303, 0.2283], ["O", "2i", 0.3049, 0.3946, 0.9076], ["O", "2i", 0.3577, 0.3105, 0.4603], ["O", "2i", 0.4328, 0.9334, 0.8181]], "relaxed_in": "r²SCAN", "starting_structure": "a guess, made by putting other elements into another crystal's structure, and relaxing or resizing it with learned potentials"}, "values": {"band_gap_eV": 0.13, "gap_type": "indirect", "valence_top_at": "Γ", "conduction_bottom_at": "zone-boundary point k = (0, 0, 0.5)", "least_direct_gap_eV": 0.19, "least_direct_gap_at": "Γ", "band_gap_with_spin_orbit_eV": null, "sizes_of_the_largest_moments_within_atomic_spheres_μB": {"Os": 0.22, "O": 0.1}}, "ground_state": {"method": "r²SCAN", "program": "dft", "energy_above_hull_meV_per_atom": 36, "band_gap_eV": 0.0, "band_gap_with_spin_orbit_eV": 0.0, "magnetic_order": "ferromagnetic", "kind_of_order_is_decided_in_this_method": false}, "notes_on_the_results": {"notes": ["Both edges belong to the majority spin.", "HSE06 can hold up moments and open a false gap in a compound of a 4d or 5d metal that is really a metal, as many ruthenates and molybdates are.", "The remaining notes are on the crystal's structure and ground state.", "The crystal's relaxation began in space group C2/m with 15 atoms in the primitive cell, and didn't keep that symmetry.", "The magnetic order is undecided, since the lowest states are too close to rank with confidence.", "Spin–orbit coupling takes the ground state's density of states at the Fermi level from 0.08 to 0.11 per eV per atom."]}, "run_times": {"this_property": ["HSE06 single point with band energies, 3 runs (15 atoms, 100 k-points, spin-polarised): from 40 s to 47 s (both of those: bands at 11 k-points) on 16 vCPUs (AMD EPYC), summing to 2.2 min.", "PBEsol+U single point, 3 runs (15 atoms, 18 k-points, spin-polarised): 14 to 29 s each on 4 vCPUs (Intel Xeon), summing to 61 s.", "PBEsol+U search for the lowest filling of the orbitals (15 atoms, 18 k-points, spin-polarised, light settings): 4.8 min on 4 vCPUs (Intel Xeon).", "PBEsol+U single point (15 atoms, 18 k-points, spin-polarised): 31 s on 4 vCPUs (Intel Xeon).", "Together these used 60 vCPU-minutes."]}}